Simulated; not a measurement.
{"material": "amorphous Al₀.₅Ga₀.₅O₀.₉₁N₀.₃₉ on monolayer WS₂", "family": "amorphous insulators on monolayer channels", "design": {"channel": "WS2", "host": "Al", "guest": "Ga", "share": 0.5, "nitrogen": 0.3}, "what": "one periodic stack of amorphous Al₀.₅Ga₀.₅O₀.₉₁N₀.₃₉ and monolayer WS₂, with two interfaces", "formula": "Al31Ga31W12H8N26O58S24", "method": "A stack is periodic, with one perfect trigonal prismatic sheet of 12 formula units between the two faces of a film of the insulator. The film was melted and quenched alone by the learned potential PET-MAD, with every mass set to 25 u, and four hydrogens on each face, which extra anions balance (two H₂O in an oxide). Restraints kept it within 21 Å, the anions apart, and each hydrogen on an anion near its face. That potential, with D3's dispersion, laid the sheet on the film and set the stack's height. Then r²SCAN+rVV10 relaxed its atoms for up to about eight steps at Γ, and r²SCAN at one other k-point lined up the sheet and the film's middle by the potentials at their atoms. The insulator's edges are medians over 6 cells of the glass alone, which PET-MAD quenched and r²SCAN relaxed. They are from PBE0 with 1/ε∞ of exact exchange, in one snapshot of PET-MAD's zero-point and 300 K vibrations. The sheet is cut from the 2H crystal, as r²SCAN+rVV10 relaxes that. Its edges are the free sheet's in HSE06, each moved as spin–orbit coupling moves r²SCAN's. The code is our DFT code, but for the crystal, the spin–orbit shifts and the glass's ε∞, which are VASP's.", "check_against_measurements": {"summary": "This method failed its check, against 20 barriers for holes by photoemission on MoS₂ and WS₂ of one or more layers. A change of insulator was 1.31 eV off (root mean square), where 0.5 was allowed and predicting no change gives 1.28. The values were 1.0 eV off, and the worst, one each of TiO₂ and ZnO, 2.5 eV. Three changes of channel on silica were 0.95 eV off, against 0.57. Six conduction edges by internal photoemission were from 0.4 eV too low to 1.4 eV too high. These figures are from before hydrogen was tethered to the anions in the melt. The channel's gap, which the barrier for electrons subtracts, is unchecked, as are the density, the permittivity and the bonds.", "properties": {}}, "caveats": ["The barriers rest on the dipoles of the film's faces, which the potential and the assumed amount of hydrogen set, and the standard errors leave that out. The potential feels no long-range field, and nothing keeps a film unpolarised. So a stack's barriers are for the film's middle, between faces whose own can differ by 2 eV. An insulator that is grown on a sheet may meet it quite differently, and its screening of the sheet's gap isn't included.", "A stack has a gap if r²SCAN gives it over 0.3 eV at its one k-point. The others are averaged in, and the mean is unsound if they are the majority.", "By our own rule, a cell is partly crystallised if its cations' strongest Bragg peak is over half a perfect crystal's. Glassy ones have 0.15 to 0.4 of it, and some lie between.", "The hybrid's gaps of these glasses can miss those of real films by about 2 eV either way. Silica's is 9.9 eV against a measured 8.9 (Afanas'ev and Stesmans, 2000).", "The quick quench leaves defects in some films, such as molecules of water, or silicon with under four anions."], "against_photoemission": "This very pair wasn't compared. In the check's Al₂O₃ on monolayer WS₂, the barrier for holes is 0.32 eV above one group's measured value. Nitrogen moves the valence edge, and this design may miss by another amount.", "this_stack": {"electron_barrier_ev": 0.18, "hole_barrier_ev": 2.004, "r2scan_gap_at_one_k_point_ev": 2.109}, "mean_of_all_stacks": {"electron_barrier_ev": 0.538, "hole_barrier_ev": 1.65, "percent_with_a_gap": 100.0}, "partly_crystallised": false, "strongest_bragg_peak_of_the_cations": 0.263, "closest_pair_across_without_hydrogen": {"atoms": "S–O", "angstrom": 2.95}, "hydrogens_on_no_anion": 0, "oxygens_with_two_or_more_hydrogens": 0, "quench_ps": 15.3, "structure_from_learned_potential": {"lattice_angstrom": [[10.97, 0.0, 0.0], [-5.485, 9.5, 0.0], [0.0, 0.0, 26.638]], "sites_fractional": [["W", 0.1747, 0.6448, 0.0636], ["S", 0.842, 0.3109, 0.0056], ["S", 0.8415, 0.3111, 0.1219], ["W", 0.3411, 0.9775, 0.0636], ["S", 0.0083, 0.6458, 0.0053], ["S", 0.0075, 0.6447, 0.1223], ["W", 0.1755, 0.1447, 0.063], ["S", 0.8412, 0.8104, 0.0045], ["S", 0.8394, 0.8102, 0.122], ["W", 0.3413, 0.4777, 0.0629], ["S", 0.008, 0.1446, 0.0044], ["S", 0.008, 0.1436, 0.1209], ["W", 0.508, 0.811, 0.0632], ["S", 0.1743, 0.4787, 0.0044], ["S", 0.1741, 0.4773, 0.1214], ["W", 0.5084, 0.3112, 0.063], ["S", 0.1753, 0.9774, 0.0048], ["S", 0.1752, 0.979, 0.1222], ["W", 0.6746, 0.6436, 0.0631], ["S", 0.3421, 0.3113, 0.0043], ["S", 0.3424, 0.3123, 0.1217], ["W", 0.8404, 0.9768, 0.063], ["S", 0.5084, 0.6443, 0.0046], ["S", 0.5075, 0.6445, 0.1212], ["W", 0.6744, 0.1437, 0.0636], ["S", 0.3409, 0.811, 0.005], ["S", 0.3417, 0.8111, 0.1223], ["W", 0.8415, 0.4779, 0.0633], ["S", 0.5077, 0.1436, 0.005], ["S", 0.5084, 0.1453, 0.122], ["W", 0.0079, 0.812, 0.0638], ["S", 0.6752, 0.4773, 0.0041], ["S", 0.6749, 0.4766, 0.1211], ["W", 0.0084, 0.3111, 0.0632], ["S", 0.6738, 0.9777, 0.0044], ["S", 0.6744, 0.9773, 0.122], ["N", 0.821, 0.076, 0.4372], ["Ga", 0.4241, 0.7765, 0.6543], ["O", 0.0821, 0.212, 0.5758], ["N", 0.8193, 0.4744, 0.8124], ["Ga", 0.8002, 0.2542, 0.4273], ["N", 0.2934, 0.1002, 0.6045], ["N", 0.8684, 0.0725, 0.7371], ["Al", 0.7383, 0.6889, 0.4474], ["Ga", 0.4565, 0.2715, 0.8199], ["O", 0.6563, 0.7974, 0.4444], ["Al", 0.0238, 0.4647, 0.3492], ["Ga", 0.7592, 0.3092, 0.6407], ["Ga", 0.1268, 0.0822, 0.3262], ["Al", 0.222, 0.9112, 0.5863], ["Al", 0.901, 0.8238, 0.8235], ["Ga", 0.3509, 0.7117, 0.3728], ["N", 0.3824, 0.0994, 0.4538], ["Al", 0.0512, 0.3612, 0.8001], ["Al", 0.5593, 0.4004, 0.7145], ["O", 0.7273, 0.7094, 0.8457], ["Al", 0.647, 0.4121, 0.4291], ["Ga", 0.1831, 0.5786, 0.7387], ["O", 0.9639, 0.0075, 0.8348], ["N", 0.2201, 0.5614, 0.3275], ["O", 0.635, 0.8066, 0.6924], ["Ga", 0.2935, 0.6516, 0.5682], ["O", 0.4893, 0.7252, 0.898], ["O", 0.3788, 0.8348, 0.2706], ["N", 0.3484, 0.588, 0.4291], ["O", 0.8348, 0.8063, 0.7596], ["O", 0.3379, 0.7482, 0.7158], ["O", 0.1197, 0.9919, 0.7554], ["N", 0.7183, 0.6502, 0.59], ["O", 0.3115, 0.4937, 0.7318], ["O", 0.4776, 0.3581, 0.395], ["O", 0.3136, 0.8621, 0.3695], ["Al", 0.4022, 0.0182, 0.8416], ["Al", 0.2412, 0.6564, 0.2661], ["Ga", 0.886, 0.1822, 0.2802], ["O", 0.967, 0.5039, 0.9002], ["Ga", 0.9775, 0.2372, 0.6948], ["Ga", 0.4202, 0.4554, 0.4389], ["O", 0.8182, 0.6714, 0.2979], ["O", 0.9805, 0.6013, 0.3405], ["N", 0.9523, 0.9727, 0.6484], ["O", 0.8593, 0.2724, 0.5441], ["Ga", 0.9872, 0.1636, 0.3949], ["N", 0.6344, 0.3292, 0.5881], ["Al", 0.0021, 0.5936, 0.8435], ["Ga", 0.5735, 0.8907, 0.2894], ["Al", 0.4616, 0.8489, 0.7628], ["Ga", 0.9494, 0.9579, 0.7178], ["N", 0.0111, 0.3965, 0.7339], ["O", 0.6864, 0.0861, 0.2831], ["O", 0.6322, 0.1028, 0.3888], ["O", 0.4705, 0.3931, 0.6595], ["O", 0.004, 0.2638, 0.2271], ["Al", 0.6878, 0.5416, 0.8189], ["O", 0.5447, 0.0374, 0.5358], ["Al", 0.7514, 0.2934, 0.8449], ["O", 0.5354, 0.4329, 0.8506], ["Ga", 0.1635, 0.4417, 0.4558], ["Al", 0.6499, 0.7225, 0.7446], ["O", 0.4966, 0.5155, 0.3082], ["Ga", 0.0152, 0.7759, 0.513], ["O", 0.639, 0.7914, 0.2604], ["O", 0.9632, 0.1102, 0.3241], ["O", 0.2276, 0.8603, 0.5197], ["Al", 0.8447, 0.0668, 0.8074], ["Al", 0.2592, 0.3154, 0.7428], ["Al", 0.6057, 0.7817, 0.8494], ["O", 0.7485, 0.3676, 0.3843], ["O", 0.5301, 0.7413, 0.7863], ["O", 0.6968, 0.3094, 0.4722], ["N", 0.5669, 0.1779, 0.8131], ["O", 0.691, 0.9604, 0.8374], ["N", 0.1205, 0.1076, 0.3959], ["O", 0.2935, 0.1061, 0.8395], ["N", 0.7941, 0.9722, 0.5549], ["O", 0.4785, 0.893, 0.4523], ["O", 0.6351, 0.5601, 0.2136], ["Al", 0.6385, 0.9477, 0.4103], ["O", 0.6488, 0.3906, 0.3053], ["Ga", 0.8414, 0.9563, 0.4863], ["Ga", 0.5308, 0.6057, 0.5819], ["N", 0.1305, 0.9265, 0.2966], ["Ga", 0.2525, 0.1582, 0.4436], ["N", 0.1661, 0.2576, 0.6799], ["Al", 0.1382, 0.09, 0.8124], ["O", 0.4334, 0.9705, 0.8989], ["O", 0.2835, 0.7914, 0.6083], ["N", 0.1552, 0.4868, 0.5326], ["Ga", 0.6147, 0.1769, 0.747], ["O", 0.9166, 0.5732, 0.5264], ["Al", 0.897, 0.1535, 0.5819], ["O", 0.0319, 0.8344, 0.5796], ["Al", 0.7895, 0.5273, 0.3425], ["N", 0.8985, 0.8205, 0.4779], ["O", 0.2652, 0.5224, 0.2344], ["O", 0.1518, 0.2614, 0.7975], ["O", 0.4049, 0.2875, 0.7526], ["N", 0.0338, 0.7735, 0.8334], ["O", 0.6322, 0.5518, 0.7527], ["N", 0.0089, 0.363, 0.4099], ["Al", 0.0038, 0.7396, 0.2964], ["O", 0.3915, 0.3992, 0.5699], ["Ga", 0.137, 0.1138, 0.6294], ["N", 0.2524, 0.3225, 0.4749], ["Ga", 0.8876, 0.4751, 0.7449], ["O", 0.7513, 0.5891, 0.3991], ["Ga", 0.3069, 0.4553, 0.2991], ["Al", 0.7845, 0.5293, 0.5791], ["O", 0.3371, 0.8889, 0.7935], ["Ga", 0.8574, 0.842, 0.5974], ["Al", 0.4664, 0.3287, 0.3247], ["O", 0.9054, 0.4812, 0.6125], ["N", 0.8284, 0.1779, 0.6449], ["Ga", 0.6627, 0.2255, 0.3235], ["O", 0.0882, 0.67, 0.2485], ["O", 0.5821, 0.0056, 0.7274], ["Al", 0.9772, 0.4593, 0.5524], ["Al", 0.4443, 0.2838, 0.6027], ["O", 0.2804, 0.2735, 0.3061], ["Al", 0.6051, 0.9241, 0.5642], ["Al", 0.2233, 0.347, 0.5415], ["N", 0.4867, 0.7374, 0.5422], ["Ga", 0.4755, 0.7276, 0.4735], ["Al", 0.6513, 0.642, 0.271], ["Al", 0.7129, 0.9956, 0.6831], ["O", 0.128, 0.544, 0.8143], ["Ga", 0.6648, 0.2329, 0.5349], ["O", 0.6874, 0.2548, 0.9051], ["Al", 0.3961, 0.969, 0.4908], ["Ga", 0.4338, 0.0568, 0.3921], ["N", 0.699, 0.3434, 0.7072], ["O", 0.885, 0.2434, 0.8266], ["Ga", 0.1372, 0.8258, 0.774], ["O", 0.8857, 0.3287, 0.3134], ["O", 0.5952, 0.5214, 0.4726], ["O", 0.5462, 0.8325, 0.3578], ["O", 0.0576, 0.6618, 0.7335], ["N", 0.4491, 0.1378, 0.327], ["Ga", 0.3165, 0.4425, 0.6618], ["N", 0.3793, 0.6018, 0.6244], ["Ga", 0.3113, 0.9526, 0.305], ["O", 0.5791, 0.9368, 0.6292], ["H", 0.0038, 0.1992, 0.2024], ["H", 0.1782, 0.4401, 0.222], ["H", 0.5738, 0.5745, 0.1918], ["H", 0.076, 0.6839, 0.2132], ["H", 0.7536, 0.3153, 0.9299], ["H", 0.4584, 0.7912, 0.9063], ["H", 0.5209, 0.0453, 0.9126], ["H", 0.0425, 0.5084, 0.92]]}, "structure_after_r2scan": {"lattice_angstrom": [[10.97, 0.0, 0.0], [-5.485, 9.5, 0.0], [0.0, 0.0, 26.638]], "sites_fractional": [["W", 0.1602, 0.5952, 0.0636], ["S", 0.827, 0.2612, 0.0051], ["S", 0.8259, 0.2609, 0.1227], ["W", 0.3257, 0.9277, 0.0638], ["S", 0.9931, 0.5954, 0.0053], ["S", 0.9929, 0.5954, 0.1226], ["W", 0.1601, 0.0947, 0.0633], ["S", 0.8262, 0.7613, 0.0042], ["S", 0.8258, 0.7618, 0.1222], ["W", 0.3262, 0.4276, 0.0628], ["S", 0.9931, 0.0948, 0.0044], ["S", 0.9927, 0.0938, 0.1219], ["W", 0.4926, 0.7617, 0.063], ["S", 0.159, 0.4283, 0.0042], ["S", 0.1598, 0.4274, 0.1217], ["W", 0.4931, 0.2615, 0.0634], ["S", 0.16, 0.9281, 0.0044], ["S", 0.1596, 0.9286, 0.1227], ["W", 0.6597, 0.5945, 0.0633], ["S", 0.3266, 0.2609, 0.0041], ["S", 0.3265, 0.2619, 0.1222], ["W", 0.8256, 0.9276, 0.0631], ["S", 0.4932, 0.5949, 0.0041], ["S", 0.4916, 0.5948, 0.1212], ["W", 0.6594, 0.0945, 0.0637], ["S", 0.3256, 0.7615, 0.0044], ["S", 0.3267, 0.7614, 0.1227], ["W", 0.8256, 0.4275, 0.0638], ["S", 0.4922, 0.094, 0.0052], ["S", 0.4929, 0.0949, 0.1227], ["W", 0.993, 0.7627, 0.0635], ["S", 0.6597, 0.4282, 0.0045], ["S", 0.6592, 0.4274, 0.1223], ["W", 0.9927, 0.2612, 0.0635], ["S", 0.6591, 0.9285, 0.0042], ["S", 0.6594, 0.9276, 0.1223], ["N", 0.827, 0.0897, 0.4378], ["Ga", 0.4275, 0.7902, 0.6536], ["O", 0.0862, 0.2249, 0.5761], ["N", 0.8194, 0.4899, 0.8094], ["Ga", 0.8058, 0.2673, 0.4268], ["N", 0.2975, 0.1132, 0.6053], ["N", 0.873, 0.0865, 0.7378], ["Al", 0.7429, 0.701, 0.4476], ["Ga", 0.4645, 0.2846, 0.8207], ["O", 0.6612, 0.8098, 0.4447], ["Al", 0.0306, 0.478, 0.3484], ["Ga", 0.761, 0.3195, 0.6406], ["Ga", 0.1312, 0.0946, 0.3264], ["Al", 0.2259, 0.9238, 0.5865], ["Al", 0.9057, 0.8377, 0.824], ["Ga", 0.3565, 0.7252, 0.3724], ["N", 0.3911, 0.1149, 0.4538], ["Al", 0.0553, 0.3747, 0.7998], ["Al", 0.5633, 0.4138, 0.7144], ["O", 0.7313, 0.7236, 0.8453], ["Al", 0.6508, 0.4236, 0.4291], ["Ga", 0.1865, 0.5931, 0.7383], ["O", 0.9698, 0.0215, 0.835], ["N", 0.2271, 0.5753, 0.3264], ["O", 0.6422, 0.8216, 0.6918], ["Ga", 0.2984, 0.6638, 0.5679], ["O", 0.4989, 0.7348, 0.8999], ["O", 0.385, 0.8502, 0.271], ["N", 0.3522, 0.6019, 0.4289], ["O", 0.8395, 0.8199, 0.7599], ["O", 0.3429, 0.7616, 0.7152], ["O", 0.125, 0.0069, 0.7561], ["N", 0.7227, 0.663, 0.5913], ["O", 0.3147, 0.5078, 0.7326], ["O", 0.4811, 0.3713, 0.395], ["O", 0.3195, 0.876, 0.3698], ["Al", 0.4077, 0.0308, 0.8413], ["Al", 0.2485, 0.672, 0.2652], ["Ga", 0.8901, 0.1932, 0.2801], ["O", 0.93, 0.4766, 0.89], ["Ga", 0.9823, 0.2507, 0.6952], ["Ga", 0.4245, 0.4694, 0.439], ["O", 0.824, 0.6858, 0.2994], ["O", 0.9858, 0.6143, 0.3416], ["N", 0.9579, 0.9855, 0.6491], ["O", 0.8627, 0.2842, 0.5443], ["Ga", 0.9927, 0.1759, 0.3953], ["N", 0.6381, 0.3421, 0.5879], ["Al", 0.0007, 0.6048, 0.8406], ["Ga", 0.5789, 0.9033, 0.2894], ["Al", 0.4658, 0.8648, 0.7619], ["Ga", 0.9535, 0.9718, 0.7184], ["N", 0.0153, 0.4112, 0.7335], ["O", 0.6908, 0.0988, 0.2837], ["O", 0.6384, 0.1155, 0.3889], ["O", 0.4735, 0.406, 0.6595], ["O", 0.0034, 0.2617, 0.2255], ["Al", 0.6893, 0.556, 0.8176], ["O", 0.5489, 0.0496, 0.536], ["Al", 0.77, 0.3218, 0.8518], ["O", 0.539, 0.4478, 0.8503], ["Ga", 0.1678, 0.4548, 0.4554], ["Al", 0.6545, 0.7384, 0.7446], ["O", 0.5019, 0.5277, 0.3071], ["Ga", 0.0192, 0.7882, 0.5134], ["O", 0.6434, 0.803, 0.2601], ["O", 0.9667, 0.1218, 0.3249], ["O", 0.2322, 0.8735, 0.5197], ["Al", 0.8493, 0.0809, 0.8085], ["Al", 0.2655, 0.3301, 0.7435], ["Al", 0.6105, 0.7963, 0.8502], ["O", 0.7514, 0.3786, 0.3837], ["O", 0.5362, 0.7602, 0.7863], ["O", 0.7039, 0.3245, 0.4722], ["N", 0.5738, 0.1923, 0.8146], ["O", 0.6979, 0.9749, 0.8394], ["N", 0.1257, 0.1189, 0.3963], ["O", 0.2994, 0.1202, 0.8403], ["N", 0.7986, 0.9836, 0.5554], ["O", 0.4844, 0.9066, 0.4525], ["O", 0.6551, 0.5743, 0.2145], ["Al", 0.6445, 0.9607, 0.4104], ["O", 0.6541, 0.4046, 0.3051], ["Ga", 0.8448, 0.968, 0.4865], ["Ga", 0.535, 0.6178, 0.5822], ["N", 0.1357, 0.9398, 0.2969], ["Ga", 0.2614, 0.1736, 0.4429], ["N", 0.1714, 0.2724, 0.6806], ["Al", 0.1444, 0.1053, 0.8133], ["O", 0.4184, 0.9527, 0.8951], ["O", 0.2868, 0.8033, 0.608], ["N", 0.1591, 0.4994, 0.5326], ["Ga", 0.6235, 0.1932, 0.7493], ["O", 0.9212, 0.5863, 0.5269], ["Al", 0.9012, 0.1659, 0.582], ["O", 0.0363, 0.8478, 0.5798], ["Al", 0.7947, 0.54, 0.3428], ["N", 0.9028, 0.8328, 0.4783], ["O", 0.2827, 0.5461, 0.2334], ["O", 0.1566, 0.2759, 0.7978], ["O", 0.4107, 0.302, 0.7531], ["N", 0.0377, 0.7858, 0.8336], ["O", 0.6333, 0.5665, 0.7519], ["N", 0.0139, 0.3758, 0.4092], ["Al", 0.009, 0.753, 0.2975], ["O", 0.3958, 0.4124, 0.5696], ["Ga", 0.1418, 0.1277, 0.6303], ["N", 0.2564, 0.3363, 0.4747], ["Ga", 0.8897, 0.4884, 0.7432], ["O", 0.7561, 0.601, 0.3995], ["Ga", 0.3126, 0.4683, 0.2982], ["Al", 0.7884, 0.5418, 0.5795], ["O", 0.3412, 0.9051, 0.7916], ["Ga", 0.8622, 0.8553, 0.5978], ["Al", 0.4712, 0.3422, 0.3245], ["O", 0.9086, 0.4918, 0.6126], ["N", 0.8322, 0.1897, 0.6451], ["Ga", 0.6665, 0.239, 0.323], ["O", 0.0933, 0.6831, 0.2496], ["O", 0.5873, 0.0218, 0.7272], ["Al", 0.9806, 0.4712, 0.5523], ["Al", 0.4484, 0.2973, 0.6028], ["O", 0.2841, 0.2865, 0.3062], ["Al", 0.6093, 0.9363, 0.5642], ["Al", 0.2272, 0.3596, 0.5415], ["N", 0.4916, 0.7493, 0.5421], ["Ga", 0.4803, 0.7409, 0.4732], ["Al", 0.6588, 0.6549, 0.2708], ["Al", 0.7164, 0.0097, 0.6832], ["O", 0.1299, 0.5572, 0.8145], ["Ga", 0.6684, 0.2454, 0.5345], ["O", 0.6676, 0.2493, 0.9054], ["Al", 0.4011, 0.9824, 0.4907], ["Ga", 0.4415, 0.0704, 0.3921], ["N", 0.7023, 0.3558, 0.7069], ["O", 0.8905, 0.2577, 0.8269], ["Ga", 0.142, 0.8413, 0.774], ["O", 0.8939, 0.3435, 0.312], ["O", 0.5992, 0.5336, 0.4727], ["O", 0.552, 0.8457, 0.3577], ["O", 0.0634, 0.6776, 0.7332], ["N", 0.4548, 0.152, 0.3271], ["Ga", 0.3212, 0.4569, 0.6625], ["N", 0.3832, 0.6147, 0.6245], ["Ga", 0.3171, 0.9671, 0.3049], ["O", 0.5824, 0.9498, 0.629], ["H", 0.0092, 0.19, 0.2066], ["H", 0.2133, 0.4731, 0.2114], ["H", 0.5929, 0.5824, 0.1911], ["H", 0.06, 0.67, 0.2152], ["H", 0.7045, 0.3051, 0.9351], ["H", 0.4396, 0.7761, 0.9039], ["H", 0.508, 0.0086, 0.9115], ["H", 0.9802, 0.4642, 0.9179]]}, "definitions": "The barrier for holes is the channel's valence edge less the insulator's, and that for electrons is the insulator's conduction edge less the channel's. By our own rule, the glass's valence edge passes over one filled level for every 20 anions, which in oxides usually puts it 0.2 to 0.7 eV under the highest, and with nitrogen can put it further. Its conduction edge passes over up to as many empty levels that are spread over fewer than ten atoms.", "run_times": ["r²SCAN and HSE06 on the channel in our DFT code, 2 runs (3 to 12 atoms): 22 to 28 s each on 16 vCPUs (AMD EPYC, Intel Xeon).", "melt, quench and vibrations of the glass with PET-MAD, 6 runs (129 atoms): 1,003 to 2,839 s each on 4 vCPUs (AMD EPYC, Intel Xeon).", "r²SCAN relaxation of the glass in our DFT code, 6 runs (129 atoms): 113 to 293 s each on 16 vCPUs (AMD EPYC, Intel Xeon).", "levels of the glass in our DFT code, once with HSE06 and twice with dielectric-dependent PBE0, 6 runs (129 atoms): 234 to 451 s each on 16 vCPUs (AMD EPYC).", "melt and quench of the film with PET-MAD, 16 runs (154 atoms): 1,710 to 3,673 s each on 4 vCPUs (AMD EPYC, Intel Xeon).", "relaxation of the sheet on the film with PET-MAD and D3, 16 runs (190 atoms): 431 to 1,202 s each on 4 vCPUs (AMD EPYC, Intel Xeon).", "r²SCAN+rVV10 relaxation of the stack in our DFT code, 16 runs (190 atoms): 59 to 179 s each on 16 vCPUs (AMD EPYC, Intel Xeon)."]}